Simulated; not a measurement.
{"formula": "LaZnGa6", "space_group": "P4/mmm", "property": "orbital make-up of the electronic states", "method": {"name": "r²SCAN, with Löwdin's projections of the states", "program": "our DFT code", "known_error": "In our tests on 61 crystals, our DFT code and VASP agreed within 0.05 eV on a centre and 1 point on a share nine times in ten, but another choice of orbitals often changes a share by 10 to 60% of itself, and typically moves a centre by 0.1 eV, or by 0.3 for an early metal's d and 0.7 for a metal's p."}, "notes": ["Our DFT code projects the states on free atoms' orbitals, made orthogonal by Löwdin's method, and our own script averages over energy, so counts and shares are approximate.", "A shell's centre is the mean energy of the middle 80% of its filled states, over all its element's atoms, and its marks are the means around their 10% and 90% points. Its count includes its share of the bonds, so a formally empty shell has one too.", "In our tests against measurement (in arXiv:1505.05245 and arXiv:2007.11150), r²SCAN put the d states of Zn and Cd 1.6 to 3.2 eV too high.", "Energies are from the Fermi level, and states are counted down to −12 eV, or −17 for La 5d, Zn 3d, Ga 4s and Ga 4p. A shell may have gaps between its marks, so its centre is a mean and needn't be a level. Weight in a distant band can pull a mark far out, and the centre too.", "Densities of states are of both spins, and are converged to about 5%, except beside narrow peaks and in dips. Those at the Fermi level are averaged over about 0.1 eV, so beside a steep edge they take in its tail.", "The rest of the states lies in shells that aren't named, such as most elements' outer s, or in no orbital, as between the atoms. Most metals' empty p shells aren't projected on, so their neighbours' counts and shares take in part of that weight.", "The d shell of La is wide enough to take in part of the neighbours' states, so its weight in the filled states and at the Fermi level can be too high.", "The f shell of La is empty in the free atom, so its count is mixed in from other states, and its weight in the filled states and at the Fermi level depends much on the projection."], "structure": {"cell": {"a": 4.556, "c": 7.491}, "sites": [["La", "1a", 0, 0, 0], ["Zn", "1b", 0, 0, 0.5], ["Ga", "2h", 0.5, 0.5, 0.1631], ["Ga", "4i", 0, 0.5, 0.3271]], "relaxed_in": "r²SCAN", "starting_structure": "a calculated one from the Alexandria database"}, "values": {"filled_shells": {"La 5d": {"electrons_per_atom": 2.1, "centre_eV": -3.01, "lower_mark_eV": -7.8, "upper_mark_eV": -0.7}, "La 4f": {"electrons_per_atom": 0.2, "centre_eV": -1.38, "lower_mark_eV": -4.6, "upper_mark_eV": -0.1}, "Zn 3d": {"electrons_per_atom": 9.9, "centre_eV": -8.14, "lower_mark_eV": -8.5, "upper_mark_eV": -7.8}, "Ga 4s": {"electrons_per_atom": 1.1, "centre_eV": -6.87, "lower_mark_eV": -10.2, "upper_mark_eV": -2.4}, "Ga 4p": {"electrons_per_atom": 2.2, "centre_eV": -3.84, "lower_mark_eV": -8.7, "upper_mark_eV": -1.1}}, "states_at_the_fermi_level_per_eV_per_atom": 0.29, "mean_states_per_eV_per_atom_in_ranges_from_the_fermi_level": {"−1.5 to 0 eV": 0.27, "−0.3 to 0 eV": 0.29, "0 to 0.3 eV": 0.3, "0 to 1.5 eV": 0.51}, "shares_at_the_fermi_level_percent": {"Ga 4p": 52, "Ga 4s": 17, "La 5d": 15, "La 4f": 8, "the rest": 7}, "states_at_the_fermi_level_per_eV_per_atom_of_its_element": {"La 5d": 0.36, "La 4f": 0.19, "Zn 3d": 0.012, "Ga 4s": 0.068, "Ga 4p": 0.2}}, "ground_state": {"method": "r²SCAN", "program": "our DFT code", "energy_above_hull_meV_per_atom": 0, "magnetic_order": "none"}, "notes_on_the_results": {"notes": ["Within 1.5 eV of the Fermi level the density of states, per eV and atom and averaged over about 0.1 eV, is highest (0.96) at the upper end of that range. Within 1.5 eV of the Fermi level it is lowest (0.16) at −0.45 eV."]}, "run_times": {"this_property": ["Our DFT code, r²SCAN single point with density of states (8 atoms, 320 k-points, 2,025-point k-mesh for the density of states): 13 s on 16 vCPUs (AMD EPYC)."]}}